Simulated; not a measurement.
{"material": "amorphous Si₃₇Ge₂₇Te₃₆", "nominal_atomic_percent": {"Ge": 27.0, "Si": 37.0, "Te": 36.0}, "how_its_cells_were_made": "A learned potential (a NEP) cooled 6 melts of about 100 atoms (starting temperature 1200 K) at 0.7 K/ps, under 0.3 GPa, and another, PET-MAD, annealed them. VASP, in r²SCAN+rVV10 without spin, then relaxed each glass's atoms and volume at 0 K. The melts were cooled under a load, which was chosen to bring six trial glasses near their measured densities. So fast a quench leaves more disorder than a real glass has, and the composition may really crystallise or unmix.", "cell": "Number 3 of 6. One cell's values scatter about the glass's.", "atoms_in_the_cell": {"Ge": 27, "Si": 37, "Te": 36}, "structure": {"method": "A learned potential's quench, last relaxed in r²SCAN+rVV10 by our DFT code.", "cubic_cell_side_angstrom": 14.173, "positions_angstrom": {"Ge": [[3.21, 1.91, 9.5], [9.74, 13.14, 4.69], [12.7, 8.56, 13.68], [5.69, 1.97, 9.99], [12.71, 6.61, 10.55], [4.94, 7.67, 11.69], [6.38, 11.51, 3.77], [2.94, 8.91, 2.71], [11.2, 7.4, 3.87], [13.34, 13.5, 6.22], [9.96, 10.43, 1.9], [12.01, 3.96, 12.82], [0.2, 0.74, 2.64], [7.38, 7.83, 11.0], [10.37, 10.94, 5.39], [12.34, 10.42, 1.2], [1.86, 4.02, 8.84], [11.97, 8.96, 11.07], [2.77, 1.43, 5.57], [7.4, 13.49, 5.13], [12.84, 11.15, 5.45], [8.03, 14.16, 1.2], [11.21, 14.14, 1.54], [9.38, 0.36, 8.2], [10.82, 4.97, 10.84], [4.57, 0.7, 1.6], [14.08, 13.68, 8.72]], "Si": [[6.34, 10.92, 1.39], [13.46, 8.05, 4.31], [0.48, 6.24, 3.31], [9.52, 12.71, 2.39], [12.83, 1.84, 11.9], [5.84, 9.6, 5.12], [13.51, 10.19, 3.27], [9.91, 10.44, 7.6], [1.51, 3.25, 14.01], [1.92, 7.04, 1.6], [2.63, 6.94, 6.44], [0.8, 7.76, 7.74], [9.84, 1.19, 0.02], [13.92, 4.84, 14.05], [2.13, 12.11, 4.4], [0.34, 13.82, 0.47], [10.3, 3.44, 0.39], [13.38, 9.0, 6.52], [7.07, 0.24, 7.45], [1.51, 10.79, 2.64], [11.5, 0.52, 5.21], [10.81, 0.61, 12.14], [0.98, 14.09, 4.76], [12.53, 12.64, 0.29], [12.13, 1.47, 3.15], [1.97, 5.31, 4.89], [3.84, 5.68, 1.43], [3.58, 8.72, 5.08], [0.71, 1.27, 12.96], [13.09, 5.06, 2.01], [7.85, 9.74, 8.4], [1.5, 8.45, 9.89], [9.62, 9.2, 3.95], [11.34, 3.64, 2.58], [4.69, 9.24, 1.14], [0.49, 7.1, 13.84], [3.72, 4.13, 13.8]], "Te": [[11.35, 6.85, 1.25], [2.52, 14.15, 7.81], [4.35, 13.14, 4.13], [5.96, 10.94, 7.26], [2.58, 0.32, 11.6], [0.12, 10.32, 10.84], [6.96, 1.36, 3.23], [5.53, 2.38, 13.8], [1.95, 2.66, 2.29], [9.1, 1.53, 10.55], [11.2, 8.26, 7.74], [7.81, 10.4, 10.83], [6.01, 12.99, 14.08], [7.56, 7.22, 8.46], [5.94, 13.43, 9.45], [1.13, 6.35, 11.44], [10.49, 2.25, 6.71], [3.67, 9.56, 13.01], [0.93, 3.35, 6.21], [2.23, 12.12, 0.59], [3.94, 8.96, 9.54], [5.95, 7.04, 0.93], [4.32, 5.01, 3.89], [13.24, 2.1, 9.43], [7.57, 7.84, 4.57], [8.19, 9.66, 0.2], [9.42, 6.77, 12.43], [4.55, 5.05, 11.53], [10.84, 12.42, 8.86], [8.15, 4.5, 13.69], [4.08, 5.38, 7.76], [10.28, 4.99, 4.51], [6.43, 2.62, 7.4], [2.27, 10.54, 6.36], [11.26, 12.29, 12.31], [13.4, 5.79, 8.13]]}}, "density": {"method": "The volume that VASP's r²SCAN+rVV10 gave after the learned potential's quench.", "known_error": "It was about 4% under the measured density in 32 chalcogenide glasses and films.", "g_per_cm3": 4.43}, "thermal_conductivity": {"method": "Calculated by the harmonic theory of Allen and Feldman, in r²SCAN+rVV10 without spin, by our plane-wave PAW DFT code. That relaxed the cell's atoms again at its volume, to 0.003 eV/Å, and found its force constants by perturbation theory, at 300 eV and Γ. They were interpolated to 4×4×4 wavevectors. The long-ranged forces of the Born charges are left out in this cell, where the filled and empty levels at that k-point, which may be a defect's, lie within 0.5 eV, and the levels there are smeared by 0.05 eV. A mode's diffusivity sums its couplings to the others by the heat flux, and we gave that sum's delta function a Gaussian's standard deviation of 0.5 meV, which is four spacings of the lower half of the modes. The modes have Bose–Einstein statistics, and the structure is frozen at every temperature. Anharmonicity, the long free paths of sound waves, any electrons' heat and a film's interfaces are left out.", "known_error": "It usually reads low, and it failed its check on changes. For about 35 chalcogenide glasses and films at room temperature, it gave a median of about 0.75 of the measured value, and 0.6 to 1.15 for eight in ten. Most bulk selenides read about 0.7, as did Ge₂Sb₂Te₅, the best-measured film, while one laboratory's films and two Te-rich glasses mostly read high. It followed the changes among bulk Ge–Ga–Se glasses, but among like tellurides it did worse than assuming none. Other temperatures are unchecked, and many such glasses soften or crystallise below 600 K.", "at_300_k_w_per_m_k": 0.168, "along_x_y_and_z_at_300_k_w_per_m_k": [0.164, 0.177, 0.162], "by_temperature_w_per_m_k": {"100 K": 0.146, "150 K": 0.157, "200 K": 0.163, "250 K": 0.166, "300 K": 0.168, "400 K": 0.17, "500 K": 0.17, "600 K": 0.171}}, "run_times": ["r²SCAN+rVV10 relaxation, perturbation theory and Allen–Feldman sums in our DFT code (100 atoms): 622 s on 16 vCPUs (AMD EPYC)."]}